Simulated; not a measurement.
{"formula": "MgBeSe2", "space_group": "I-42d", "property": "point defect", "of": {"defect": "Br on Se's site"}, "method": {"name": "r²SCAN supercell at one k-point, searched from several starting structures in PBEsol, corrected for its size, and set against HSE06's band edges", "program": "VASP 6.6.1, with our DFT code for the band edges and the permittivity, and pydefect 0.10.1 for the correction"}, "notes": ["Charges from +1 to −1 were calculated, in a supercell of 48 atoms whose images lie 10.4 Å apart. There, at one mean-value k-point, away from Γ, VASP relaxed ten defect structures with PBEsol, and then, with r²SCAN, the best at each charge that the defect held. A relaxation stops, often at its first step in the second functional, once it is predicted to gain under 4 meV more in the first or 8 meV in the second, and that gain is counted. One that runs out of steps may have up to 50 meV left. The size correction (after Kumagai and Oba) uses a static permittivity of 7.5 to 7.7 by axis.", "The remaining notes are on the crystal's structure and ground state.", "The gap in r²SCAN is typically 20 to 30% too narrow, by our tests."], "caution": "Some of these results are doubtful; see the notes after them.", "values": {"host_band_gap_eV": 3.65, "stable_charges": [1, 0], "further_charges_may_be_stable": true, "transition_levels": [{"charges": "+1/0", "above_valence_band_eV": null, "below_conduction_band_eV": null}], "formation_energy_with_fermi_level_at_valence_band_top_eV": {"+1": -1.17, "0": null, "-1": 5.76}, "formation_energy_with_fermi_level_in_mid_gap_eV": 0.65, "growth_for_these_energies": {"favours_the_defect": "most", "chemical_potentials_from_elements_at_0_K_eV": {"Br": -2.04, "Se": -1.88}, "in_equilibrium_with": ["the phases into which the crystal would decompose, in its place", "elemental Be", "solid BeSe from the Materials Project", "solid MgSe from the Materials Project", "solid MgBr₂ from the Materials Project"]}, "unpaired_electrons": {"+1": 0, "0": 1}}, "structure": {"cell": {"a": 5.644, "c": 10.715}, "sites": [["Mg", "4a", 0, 0, 0], ["Be", "4b", 0, 0, 0.5], ["Se", "8d", 0.2962, 0.25, 0.125]], "relaxed_in": "r²SCAN", "starting_structure": "a calculated one from the Alexandria database"}, "ground_state": {"method": "r²SCAN", "program": "our DFT code", "energy_above_hull_meV_per_atom": 44, "magnetic_order": "none"}, "notes_on_the_results": {"notes": ["Aligned by the mean electrostatic potential, HSE06's valence-band top lies 0.34 eV below r²SCAN's, and its conduction-band bottom 0.06 eV above r²SCAN's, whose gap is 3.26 eV with the supercell's settings. Unless it is said below, a deep level stays put while those edges move, so its depth changes by that edge's shift.", "It isn't known whether the defect can turn negative.", "At a charge of +1, it has 2 Be at 2.47 to 2.56 Å and 2 Mg at 2.70 Å, where Se had 2 Be at 2.26 Å and 2 Mg at 2.57 Å. At a charge of 0 the defect has the localised electron. 34% of its orbital is on one Be, with 30% in all on three Se nearby. The Be's 3 bonds to Se, of 2.20 Å, lengthen by 0.02 Å, and its bond to Br, of 2.56 Å, lengthens by 0.96 Å. The Be moves 0.89 Å relative to those neighbours.", "At a charge of −1 it or the atoms near it can rearrange, but the best such structure that was found misses being stable by 0.15 eV where it comes nearest: it has 1 Be at 2.38 Å and 2 Mg at 2.60 to 2.65 Å, where Se had 2 Be at 2.26 Å and 2 Mg at 2.57 Å (of which 1 Be is now 3.69 Å away), and one Be atom has moved 1.2 Å away from the defect's site.", "These energies put the crystal 44 meV per atom above its competing phases of other formulas, so it is taken as level with them, which narrows the chemical potentials' range or fixes them.", "The following capture's numbers are only for information, and aren't settled, since the energy of one of its two charges isn't. At a charge of 0 the defect can capture a hole from the valence-band top, which frees 3.13 eV. The atoms then move, by 4.3 amu^½ Å in mass-weighted distance, and give 1.17 eV to phonons, so the emission peaks at 1.97 eV. Of that relaxation, 0.10 eV is the correction for the cell's size, mostly for the ions' polarisation beyond it. The motion and its forces are only those within the cell. By the forces that set off that motion, the phonons' mean energy is 39 meV, and so the Huang–Rhys factor is 30. That makes the band 0.50 eV wide at half its height in the cold, and 0.63 eV at 300 K. The two states' parabolas cross 0.83 eV up, which is the classical barrier to capture without light. Any error in HSE06's gap passes into these energies.", "At a charge of 0 the electron is loosely trapped. In our tests such ones came out up to 1.1 eV deeper than in HSE06, so that charge's energy and levels aren't settled.", "These numbers aren't settled, and are only for information. With the Fermi level at the valence-band top, the formation energy came out at 1.96 eV at a charge of 0. A localised carrier's energy is from an orbital of the distorted cell without it, and moves with its band edge from r²SCAN to HSE06. Counted from the valence-band top, the runs put the level (+1/0) at 3.13 eV.", "Br₂ is taken as no richer than at 1000 K and 1 bar, and all else is at 0 K. With the Fermi level less than 1.17 eV above the valence-band top its energy is below zero, so it would form until it had pushed the Fermi level back.", "Only the nearest neighbours are listed, so longer bonds may be left out. HSE06 often makes so wide a gap too narrow, by a few tenths of an eV or, in the widest, by over 2 eV, so levels may lie further from one edge or both than is given, and one just inside the true gap may be missed. The edges' error also passes into the formation energies of charged states, and of those with a shallow or localised carrier."], "on_the_method": {"known_error": "Twenty donors' levels were 0.15 eV from measured ones on average, but the seven deeper than 0.1 eV were 0.4 off and the worst 1.4; formation energies were 0.5 eV off for Schottky and Frenkel pairs, nearly all in halides, and a like calculation of neutral oxygen vacancies was 0.8 eV off."}}, "run_times": {"this_property": ["Our DFT code, r²SCAN single point (8 atoms, 75 k-points): 3 s on 4 vCPUs (Intel Xeon 6975P-C).", "Our DFT code, HSE06 single point with band energies (8 atoms, 32 k-points, bands at 1 k-point): 23 s on 16 vCPUs (AMD EPYC).", "Our DFT code, r²SCAN single point with band energies (8 atoms, 5×5×5 k-mesh, bands at 4 k-points): 10 s on 4 vCPUs (AMD EPYC).", "Our DFT code, r²SCAN DFPT Γ-point phonons, permittivity and Born charges with their ground state (8 atoms, 75 k-points, further k-points of its own for the field's response): 20 s on 16 vCPUs (AMD EPYC).", "pydefect, finite-size charge corrections, 12 runs: 2 to 4 s each on 4 vCPUs (AMD EPYC), summing to 37 s.", "Its runs, timed or not, include those on the perfect crystal, and any on an element, but not those behind its hull of competing phases."]}}